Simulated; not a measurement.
{"formula": "NaAc(CN2)2", "space_group": "I422", "property": "spin–orbit splittings at the band edges", "method": {"name": "r²SCAN with spin–orbit coupling", "program": "dft", "known_error": "In our tests on 11 semiconductors with no atom heavier than tellurium, r²SCAN's split-off energies were typically 5% under the measured ones (in Carrier and Wei, arXiv:cond-mat/0403409), while its gaps are usually too narrow, and its spin splittings have had only one test against measurement (Sakano et al., arXiv:1205.3005)."}, "notes": ["The bands, and so the gap, were made self-consistent with spin–orbit coupling, with no atom moved.", "Coordinates of k are in the reciprocal axes of the conventional cell.", "The remaining notes are on the crystal's structure and ground state.", "The gap in r²SCAN is typically 20 to 30% too narrow, by our tests."], "values": {"r²SCAN_gap_without_the_coupling_eV": 3.97, "r²SCAN_gap_with_the_coupling_eV": 3.92, "valence_top_at": "near k = (0.22, 0.22, 0)", "conduction_bottom_at": "near k = (0.51, 0.49, 0)", "valence_spin_splitting_meV": 86, "conduction_spin_splitting_meV": 2, "conduction_spin_splitting_coefficient_α_eV_Å": 0.11}, "structure": {"cell": {"a": 5.78, "c": 6.566}, "sites": [["Na", "2a", 0, 0, 0], ["Ac", "2b", 0, 0, 0.5], ["C", "4d", 0, 0.5, 0.25], ["N", "8j", 0.3497, 0.8497, 0.25]], "relaxed_in": "r²SCAN", "starting_structure": "a calculated one from the Alexandria database"}, "ground_state": {"method": "r²SCAN", "program": "dft", "energy_above_hull_meV_per_atom": 5, "magnetic_order": "none"}, "notes_on_the_results": {"notes": ["Without the coupling, neither edge is a threefold level that lies clear of the other bands, so no split-off energy is given.", "Spins at the valence edge: the band's two branches lie 86 meV apart. The edge is a valley away from the k-points at which time reversal makes them meet, so it has no linear coefficient.", "Spins at the conduction edge: the band's two branches lie 1.7 meV apart. The edge lies 0.008 Å⁻¹ from the zone-boundary point k = (0.5, 0.5, 0), where time reversal makes them meet, and under 1 meV lower than the band there. Near that point they part by 2αk, with a linear coefficient α of 0.11 eV Å along [1 −1 0] and next to nothing across it. The spins keep mostly to one axis, along [1 −1 0]. Their component along it makes up 93% of their squared length, with each direction of k weighted by its splitting squared. The points that are equivalent to it, or nearly, have other axes, and over them all the share is 47%. Rashba's pattern makes up 0% of the spins' squared length, with the same weights."]}, "run_times": {"this_property": ["r²SCAN+SOC single point with band energies (8 atoms, 5×5×5 k-mesh, with a search for the band edges over many further k-points): 36 s on 16 vCPUs (Intel Xeon)."]}}